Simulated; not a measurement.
{"formula": "PdPtCu2", "space_group": "P4/mmm", "property": "optical response and colour of a metal", "method": {"name": "r²SCAN", "program": "dft", "known_error": "In our tests on 21 metals, its reflectance near 633 nm missed the measured one by 4 percentage points in the median, but by 19 to 28 in copper, TiN and AuAl₂, and in an earlier test by 38 in VN."}, "notes": ["The spectrum is that of independent particles, without local fields or spin–orbit coupling. The free electrons' damping isn't calculated, but taken as 0.1 eV. The transitions between bands are smeared by 0.1 eV, and their lifetimes, which would smooth peaks and dips, are left out.", "A reflectance is a flat surface's at normal incidence, and the colour is that of its mirror reflection in daylight. They and ε are means over polarisations. The film is free-standing and has that mean ε, and the sunlight is AM1.5G. The sphere is far smaller than the wavelength, and a value for a range is a mean over photon energy.", "r²SCAN puts the filled d bands of Cu too high, so any transitions from them begin too low, in a true metal by some tenths of an eV.", "The lowest plasmon is taken as the first energy at which ε₁ rises through zero with an ε₂ under 2, or under 5 if that zero is sharp."], "caution": "The crystal's structure or ground state is in some doubt; see the notes after the results.", "values": {"unscreened_plasma_energy_of_free_electrons_eV": 5.99, "least_unscreened_plasma_energy_over_polarisations_eV": 5.6, "polarisation_of_plasmon_and_onset": "none, as they are those of the mean ε", "lowest_plasmon_eV": null, "interband_onset_eV": null, "reflectance_percent": {"450 nm": 57, "550 nm": 62, "633 nm": 62, "650 nm": 63}, "permittivity_at_633_nm": {"ε1": -7.6, "ε2": 21}, "interband_ε2": {"0.5 eV": 43, "0.75 eV": 31, "1 eV": 25, "1.25 eV": 24, "1.5 eV": 22, "2 eV": 20, "3 eV": 10, "5 eV": 4.8}, "plasmonic_quality_−ε1/ε2_at_633_nm": 0.36, "colour_CIELAB": {"L*": 83, "a*": 0, "b*": 4, "C*": 4}, "sunlight_absorbed_by_an_opaque_piece_percent": 34, "daylight_through_a_10_nm_film_percent": 24, "width_of_hyperbolic_range_eV": 0.0, "absorption_of_a_small_sphere_in_water_um2_per_um3": {"400 to 700 nm": 18, "700 to 1350 nm": 5.2}, "mean_interband_ε2_from_800_to_2500_nm": 27}, "structure": {"cell": {"a": 2.947, "c": 6.129}, "sites": [["Pd", "1a", 0, 0, 0], ["Pt", "1b", 0, 0, 0.5], ["Cu", "2h", 0.5, 0.5, 0.249]], "relaxed_in": "r²SCAN", "starting_structure": "a calculated one from the Alexandria database"}, "ground_state": {"method": "r²SCAN", "program": "dft", "energy_above_hull_meV_per_atom": 24, "magnetic_order": "none"}, "notes_on_the_results": {"notes": ["The free electrons' plasma energy is 5.99 eV (6.2 across c and 5.6 along c). The mean ε₁ first rises through zero at 5.07 eV, but with an ε₂ of 4.9 that is too damped to count as a plasmon. With such a loss a zero counts only if its width is under a fifth of its energy, and this one's width is 2.44 eV. The mean ε has no plasmon up to 24 eV.", "The mean ε₂ of the transitions between bands is already over 1 at 0.3 eV, the lowest energy that is looked at, so no onset is given.", "The absorption of a small sphere of it in water has no strong, clear peak between 0.5 and 5 eV, but rises to 76 μm² per μm³ by 5 eV. The sphere's plasmon needs ε₁ near −3.5 and a small ε₂.", "From 4.91 eV to 5.22 eV, ε₁ is negative for one polarisation and positive for another, and that is the widest of several such stretches. But to count as hyperbolic it has to be larger in size than ε₂ in both, and no such range is 0.05 eV wide. Within that stretch it comes nearest at 5.02 eV, where ε is −0.62 + 4.9i across c and 0.64 + 4.7i along c.", "The remaining notes are on the crystal's structure and ground state.", "Another structure of this formula, one from Alexandria in space group Cmmm, lies 14 meV per atom below the crystal."]}, "run_times": {"this_property": ["r²SCAN single point with independent-particle optics (4 atoms, 1,152 k-points, 66 bands, k·p interpolation between the k-points): 88 s on 4 vCPUs (Intel Xeon)."]}}